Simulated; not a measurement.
{"series": "AlH2(N(CH3)2)* → AlH2* + N(CH3)2*, on the clean faces of conductors", "what_changes": "the face", "about": "These values are gathered from the members' own records, and the series may have further members that aren't given here. A pair of members is compared in the methods that have both. The methods disagree on it if two put it in opposite orders, each by more than any stated margin, and it's otherwise too close to tell if one is within that margin. Signs are counted likewise. A percentage is null where the mean size is within the margin. Agreement between methods doesn't show that they're right.", "quantities": [{"quantity": "the reaction's energy, in eV", "methods_and_checks": ["Plane-wave PAW DFT. rev-vdW-DF2 made the structures and vibrations, from starts that learned potentials proposed, and r²SCAN+rVV10, optB88-vdW and RPBE are single points on those structures. optB88-vdW is close kin to rev-vdW-DF2, so their agreement shows little, and RPBE has no dispersion, so it binds large fragments too weakly. A star marks what is adsorbed. Each fragment is alone in its cell on a clean face, where a film that grows is crowded and rough. Energies are electronic, with no zero-point energy unless they say so. Against 9 binding energies of H, O and small molecules on Ru, Rh and Ir, derived from measurements, the mean absolute error was 0.33 eV (29% of the mean size) in rev-vdW-DF2, 0.49 (43%) in r²SCAN+rVV10, 0.33 (29%) in optB88-vdW and 0.29 (25%) in RPBE. In rev-vdW-DF2, all of them were too strong. RPBE's error is mostly that of NH₃ and two alkanes, which it binds too weakly or not at all. In rev-vdW-DF2, 7 differences between them of over 0.2 eV (0.61 on average) were 25% off, and 100% had the right sign. So rev-vdW-DF2 missed our pass mark (0.2 eV and 25%, with differences under 50% off and 85% right in sign). Trends between faces are barely tested. No measured case had a halogen, a precursor or a large ligand, or was on Mo or a compound. In all 26 whole reactions that were checked against tabulated enthalpies (of metal halides, carbonyls and RuO₄), all four methods put the way from the gaseous precursor to the film too far uphill, by a mean 1.6 to 1.9 eV a molecule (47% to 57% of the mean size). Their spread doesn't show this error, and how it's shared among the steps is unknown."], "members": [{"member": "Al₃Sc(111)", "rev-vdW-DF2": 0.28, "r²SCAN+rVV10": 0.29, "optB88-vdW": 0.31, "RPBE": 0.31}, {"member": "Al₃Ta(110)", "rev-vdW-DF2": 0.56, "r²SCAN+rVV10": 0.64, "optB88-vdW": 0.59, "RPBE": 0.48}, {"member": "Al₃Ti(110)", "rev-vdW-DF2": 0.29, "r²SCAN+rVV10": 0.31, "optB88-vdW": 0.31, "RPBE": 0.27}, {"member": "CoAl(110)", "rev-vdW-DF2": 0.71, "r²SCAN+rVV10": 0.72, "optB88-vdW": 0.7, "RPBE": 1.2}, {"member": "D0₂₃-ZrAl₃(110)", "rev-vdW-DF2": 0.05, "r²SCAN+rVV10": 0.05, "optB88-vdW": 0.09, "RPBE": -0.01}, {"member": "IrAl(110)", "note": "AlH2* is 0.77 eV higher in rev-vdW-DF2 in the lowest pose found with no bond past the usual limit.", "rev-vdW-DF2": 0.72, "r²SCAN+rVV10": 0.82, "optB88-vdW": 0.68, "RPBE": 1.2}, {"member": "Mo(110)", "rev-vdW-DF2": 0.0, "r²SCAN+rVV10": 0.04, "optB88-vdW": -0.02, "RPBE": -0.04}, {"member": "NiAl(100)", "rev-vdW-DF2": 0.11, "r²SCAN+rVV10": 0.18, "optB88-vdW": 0.09, "RPBE": -0.1}, {"member": "NiAl(110)", "rev-vdW-DF2": 0.86, "r²SCAN+rVV10": 0.92, "optB88-vdW": 0.87, "RPBE": 0.86}, {"member": "Ni₂Al₃(10-11)", "rev-vdW-DF2": 0.06, "r²SCAN+rVV10": 0.04, "optB88-vdW": 0.14, "RPBE": 0.02}, {"member": "RhAl(110)", "rev-vdW-DF2": 0.69, "r²SCAN+rVV10": 0.76, "optB88-vdW": 0.65, "RPBE": 1.15}, {"member": "RuAl(100)", "rev-vdW-DF2": 0.7, "r²SCAN+rVV10": 1.0, "optB88-vdW": 0.71, "RPBE": 0.56}, {"member": "RuAl(110)", "rev-vdW-DF2": 0.89, "r²SCAN+rVV10": 0.97, "optB88-vdW": 0.88, "RPBE": 1.43}, {"member": "W(110)", "rev-vdW-DF2": 0.01, "r²SCAN+rVV10": 0.04, "optB88-vdW": 0.0, "RPBE": -0.03}, {"member": "γ-TiAl(110)", "rev-vdW-DF2": 0.32, "r²SCAN+rVV10": 0.39, "optB88-vdW": 0.35, "RPBE": 0.38}, {"member": "η₂-CuAl(001)", "rev-vdW-DF2": 0.45, "r²SCAN+rVV10": 0.63, "optB88-vdW": 0.45, "RPBE": 0.42}, {"member": "θ-CuAl₂(001)", "rev-vdW-DF2": 0.42, "r²SCAN+rVV10": 0.36, "optB88-vdW": 0.5, "RPBE": 0.43}, {"member": "θ-CuAl₂(101)", "rev-vdW-DF2": 0.36, "r²SCAN+rVV10": 0.39, "optB88-vdW": 0.41, "RPBE": 0.29}], "agreement": {"margin": 0.05, "all methods but RPBE": {"on_each_member's_sign": {"agree": 14, "disagree": 0, "too_close_to_tell": 4}, "on_each_pair's_order": {"agree": 126, "disagree": 1, "too_close_to_tell": 26}}, "all methods": {"on_each_member's_sign": {"agree": 13, "disagree": 1, "too_close_to_tell": 4}, "on_each_pair's_order": {"agree": 117, "disagree": 12, "too_close_to_tell": 24}}, "r²SCAN+rVV10 against rev-vdW-DF2": {"on_each_member's_sign": {"agree": 14, "disagree": 0, "too_close_to_tell": 4}, "on_each_pair's_order": {"agree": 128, "disagree": 1, "too_close_to_tell": 24}, "mean_difference": 0.0594, "mean_absolute_difference_as_percent_of_the_mean_size": 16.4, "mean_absolute_difference_in_changes_between_members_as_percent_of_their_mean_size": 23.3}, "optB88-vdW against rev-vdW-DF2": {"on_each_member's_sign": {"agree": 15, "disagree": 0, "too_close_to_tell": 3}, "on_each_pair's_order": {"agree": 133, "disagree": 0, "too_close_to_tell": 20}, "mean_difference": 0.0128, "mean_absolute_difference_as_percent_of_the_mean_size": 7.1, "mean_absolute_difference_in_changes_between_members_as_percent_of_their_mean_size": 11.7}, "RPBE against rev-vdW-DF2": {"on_each_member's_sign": {"agree": 13, "disagree": 1, "too_close_to_tell": 4}, "on_each_pair's_order": {"agree": 124, "disagree": 6, "too_close_to_tell": 23}, "mean_difference": 0.0744, "mean_absolute_difference_as_percent_of_the_mean_size": 37.4, "mean_absolute_difference_in_changes_between_members_as_percent_of_their_mean_size": 69.4}}}, {"quantity": "the barrier, as the rise from the reactants to the highest of them, the top and the products, in eV", "methods_and_checks": ["Plane-wave PAW DFT. rev-vdW-DF2 made the structures and vibrations, from starts that learned potentials proposed, and r²SCAN+rVV10, optB88-vdW and RPBE are single points on those structures. optB88-vdW is close kin to rev-vdW-DF2, so their agreement shows little, and RPBE has no dispersion, so it binds large fragments too weakly. A star marks what is adsorbed. Each fragment is alone in its cell on a clean face, where a film that grows is crowded and rough. Energies are electronic, with no zero-point energy unless they say so. Against 15 barriers of small molecules on Ru, Rh, Ir and NiAl, derived from measurements (three are those of functionals that match molecular beams, one of them RPBE), the mean absolute error was 0.41 eV (46% of the mean size) in rev-vdW-DF2, 0.50 (55%) in r²SCAN+rVV10, 0.35 (39%) in optB88-vdW and 0.16 (18%) in RPBE. On average rev-vdW-DF2 put the 7 from the gas 0.56 eV (77%) too low, the 5 splittings on the surface 0.29 eV (31%) too low and the 3 recombinations 0.28 eV (22%) too high. In rev-vdW-DF2, 29 differences between them of over 0.2 eV (0.87 on average) were 58% off, and 86% had the right sign. So rev-vdW-DF2 missed our pass mark (0.2 eV and 25%, with differences under 50% off and 85% right in sign). RPBE met it. Trends between faces are barely tested. No measured case had a halogen, a precursor or a large ligand, or was on Mo or a silicide. In all 26 whole reactions that were checked against tabulated enthalpies (of metal halides, carbonyls and RuO₄), all four methods put the way from the gaseous precursor to the film too far uphill, by a mean 1.6 to 1.9 eV a molecule (47% to 57% of the mean size). Their spread doesn't show this error, and how it's shared among the steps is unknown."], "members": [{"member": "Al₃Sc(111)", "rev-vdW-DF2": 0.71, "r²SCAN+rVV10": 0.72, "optB88-vdW": 0.77, "RPBE": 0.84}, {"member": "Al₃Ta(110)", "rev-vdW-DF2": 0.98, "r²SCAN+rVV10": 1.07, "optB88-vdW": 1.0, "RPBE": 0.93}, {"member": "Al₃Ti(110)", "rev-vdW-DF2": 0.87, "r²SCAN+rVV10": 0.94, "optB88-vdW": 0.89, "RPBE": 0.84}, {"member": "CoAl(110)", "rev-vdW-DF2": 1.01, "r²SCAN+rVV10": 1.05, "optB88-vdW": 0.97, "RPBE": 1.51}, {"member": "D0₂₃-ZrAl₃(110)", "rev-vdW-DF2": 0.79, "r²SCAN+rVV10": 0.86, "optB88-vdW": 0.8, "RPBE": 0.7}, {"member": "IrAl(110)", "note": "AlH2* is 0.77 eV higher in rev-vdW-DF2 in the lowest pose found with no bond past the usual limit.", "rev-vdW-DF2": 0.98, "r²SCAN+rVV10": 1.09, "optB88-vdW": 0.93, "RPBE": 1.5}, {"member": "Mo(110)", "rev-vdW-DF2": 0.47, "r²SCAN+rVV10": 0.53, "optB88-vdW": 0.45, "RPBE": 0.46}, {"member": "NiAl(100)", "rev-vdW-DF2": 0.88, "r²SCAN+rVV10": 1.04, "optB88-vdW": 0.88, "RPBE": 0.85}, {"member": "NiAl(110)", "rev-vdW-DF2": 1.04, "r²SCAN+rVV10": 1.04, "optB88-vdW": 1.09, "RPBE": 1.14}, {"member": "Ni₂Al₃(10-11)", "note": "On the lowest proposed path DFT couldn't converge this step's saddle, so the barrier is only an estimate, which may be too high or too low.", "rev-vdW-DF2": 0.72, "r²SCAN+rVV10": 0.67, "optB88-vdW": 0.76, "RPBE": 0.7}, {"member": "RhAl(110)", "rev-vdW-DF2": 0.86, "r²SCAN+rVV10": 0.93, "optB88-vdW": 0.81, "RPBE": 1.37}, {"member": "RuAl(100)", "rev-vdW-DF2": 1.11, "r²SCAN+rVV10": 1.4, "optB88-vdW": 1.11, "RPBE": 1.05}, {"member": "RuAl(110)", "rev-vdW-DF2": 1.05, "r²SCAN+rVV10": 1.11, "optB88-vdW": 1.02, "RPBE": 1.63}, {"member": "W(110)", "rev-vdW-DF2": 0.5, "r²SCAN+rVV10": 0.58, "optB88-vdW": 0.47, "RPBE": 0.44}, {"member": "γ-TiAl(110)", "rev-vdW-DF2": 0.84, "r²SCAN+rVV10": 0.94, "optB88-vdW": 0.85, "RPBE": 0.81}, {"member": "η₂-CuAl(001)", "rev-vdW-DF2": 1.07, "r²SCAN+rVV10": 1.27, "optB88-vdW": 1.06, "RPBE": 0.99}, {"member": "θ-CuAl₂(001)", "rev-vdW-DF2": 0.97, "r²SCAN+rVV10": 1.11, "optB88-vdW": 0.96, "RPBE": 0.82}, {"member": "θ-CuAl₂(101)", "rev-vdW-DF2": 0.73, "r²SCAN+rVV10": 0.79, "optB88-vdW": 0.73, "RPBE": 0.62}], "agreement": {"margin": 0.05, "all methods but RPBE": {"on_each_member's_sign": {"agree": 18, "disagree": 0}, "on_each_pair's_order": {"agree": 113, "disagree": 2, "too_close_to_tell": 38}}, "all methods": {"on_each_member's_sign": {"agree": 18, "disagree": 0}, "on_each_pair's_order": {"agree": 96, "disagree": 24, "too_close_to_tell": 33}}, "r²SCAN+rVV10 against rev-vdW-DF2": {"on_each_member's_sign": {"agree": 18, "disagree": 0}, "on_each_pair's_order": {"agree": 120, "disagree": 1, "too_close_to_tell": 32}, "mean_difference": 0.0867, "mean_absolute_difference_as_percent_of_the_mean_size": 10.7, "mean_absolute_difference_in_changes_between_members_as_percent_of_their_mean_size": 39.5}, "optB88-vdW against rev-vdW-DF2": {"on_each_member's_sign": {"agree": 18, "disagree": 0}, "on_each_pair's_order": {"agree": 121, "disagree": 0, "too_close_to_tell": 32}, "mean_difference": -0.00167, "mean_absolute_difference_as_percent_of_the_mean_size": 2.9, "mean_absolute_difference_in_changes_between_members_as_percent_of_their_mean_size": 17.8}, "RPBE against rev-vdW-DF2": {"on_each_member's_sign": {"agree": 18, "disagree": 0}, "on_each_pair's_order": {"agree": 109, "disagree": 13, "too_close_to_tell": 31}, "mean_difference": 0.09, "mean_absolute_difference_as_percent_of_the_mean_size": 19.6, "mean_absolute_difference_in_changes_between_members_as_percent_of_their_mean_size": 121.2}}}]}